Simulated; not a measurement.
{"formula": "Ba3Fe2O5Te", "space_group": "P4/mmm", "property": "refractive index and optical absorption", "method": {"name": "r²SCAN by independent particles, moved to HSE06's gap, without excitons, local fields, phonons or spin–orbit coupling", "program": "dft", "known_error": "In our test on PbTe, whose gap spin–orbit coupling nearly closes, this method falsely made it a solar cell of 28% efficiency."}, "notes": ["Spin–orbit coupling, which is left out, may change the gap and this spectrum.", "HSE06 can hold up moments and open a false gap in a compound that is really a metal, as many with one d electron or a mixed valence are.", "The onsets share the error of HSE06's gap. In our tests on 44 magnetic insulators of 3d metals, HSE06 missed the measured gap, mostly an edge of absorption, by 0.7 eV on average, and was usually too wide.", "The remaining notes are on the crystal's structure and ground state.", "The ground state's two gaps alone don't show whether spin–orbit coupling has inverted the bands.", "With spin–orbit coupling a gap in r²SCAN is usually too narrow, unless the bands are inverted, so it needn't be nearer the real one than the gap without.", "r²SCAN can choose the wrong magnetic order, or give one to a crystal that really has none."], "caution": "Some of these results are doubtful; see the notes after them.", "values": {"refractive_index_at_long_wavelengths": 2.44, "electronic_permittivity": 5.94, "refractive_index_at_589_nm": 2.57, "refractive_index_at_589_nm_by_polarisation": {"across c": 2.52, "along c": 2.65}, "birefringence_at_long_wavelengths": 0.022, "birefringence_at_589_nm": 0.124, "abbe_number": null, "onset_of_direct_absorption_at_1_per_μm_eV": 1.28, "onset_above_band_gap_eV": 0.07, "onset_of_direct_absorption_at_10_per_μm_eV": 2.87, "direct_absorption_at_589_nm_per_μm": 2.4, "efficiency_of_an_ideal_solar_cell_0.5_μm_thick_by_direct_absorption_percent": 23.1}, "structure": {"cell": {"a": 4.048, "c": 12.009}, "sites": [["Ba", "1a", 0, 0, 0], ["Ba", "2g", 0, 0, 0.3276], ["Fe", "2h", 0.5, 0.5, 0.156], ["O", "1c", 0.5, 0.5, 0], ["O", "4i", 0, 0.5, 0.1792], ["Te", "1d", 0.5, 0.5, 0.5]], "relaxed_in": "r²SCAN", "starting_structure": "a calculated one from the Materials Project"}, "ground_state": {"method": "r²SCAN", "program": "dft", "energy_above_hull_meV_per_atom": 29, "magnetic_order": "antiferromagnetic"}, "notes_on_the_results": {"notes": ["Spin–orbit coupling takes much of r²SCAN's gap, so this spectrum, which lacks it, may be far from the real one.", "Every transition is moved up by 0.75 eV, which makes the least direct gap 1.28 eV, as in HSE06. The band gap in HSE06 is 1.21 eV, and without phonons nothing is absorbed between the two.", "The transition across r²SCAN's least direct gap is weak: its Kane energy 2|p|²/m is 0.01 eV, as a mean over polarisations (0.00 across c and 0.04 along c). Several states lie at each end, and the Kane energy is summed over those at one end. The first transition at that point whose mean Kane energy is 1 eV or more lies 2.32 eV higher.", "Some polarisation reaches 1 per μm at 1.28 eV, and at 1.38 eV all of them do, a spread of 0.10 eV. By axis, it is first reached at 1.38 eV across c and 1.28 eV along c. In between, the strongest absorption falls back to 1.6 per μm, at 1.38 eV.", "Up to 8 eV, the mean ε₂, smoothed, has peaks of 0.58 at 2.0 eV, 4.9 at 3.4 eV, 7.6 at 4.4 eV and 6.2 at 6.7 eV.", "Light of 589 nm lies above the direct gap, so the index there is the real part of a complex one, which we haven't tested and which can change fast with the wavelength. The mean index rises by 0.1877 from 656 to 486 nm, for an Abbe number of 8.4, which doesn't count, since the crystal absorbs at or near those wavelengths.", "Sunlight (AM1.5G) offers 39.3 mA/cm² above the band gap of 1.21 eV, of which a film 500 nm thick on a mirror, with no reflection at its front, absorbs 27.5 by direct transitions. With only the radiative loss of a perfect absorber with that gap, a film's efficiency would be 23.1%. That is as uncertain as the absorption near the edge.", "The shift exceeds the gap that it corrects, so the strength of the absorption near the edge is uncertain. Where that absorption is strong, the index is uncertain too, even at long wavelengths. In a magnet one shift for all transitions is crude, and those within an ion's own shell, which colour many such crystals, are missing. If p, d or f levels of Te form a band edge, spin–orbit coupling mixes them, which can brighten a weak or forbidden transition, though not one that parity forbids, and can shrink the spread between polarisations.", "The remaining notes are on the crystal's structure and ground state.", "Without a U, the gap in r²SCAN of a compound with moments on an open d shell can be several times too narrow."]}, "run_times": {"this_property": ["HSE06 single point with band energies (22 atoms, 16 k-points, bands at 4 k-points, spin-polarised): 57 s on 16 vCPUs (AMD EPYC).", "r²SCAN single point with independent-particle optics, 2 runs (22 atoms, 100 k-points, spin-polarised): 42 s (1 k-point for the optics, 80 empty bands) and 21 min (128 empty bands) on 16 vCPUs (AMD EPYC).", "Together these used 6.0 vCPU-hours."]}}